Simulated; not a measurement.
{"formula": "SnSbAsSe", "space_group": "R3m", "property": "surface energy and band edges", "of": {"face": "(0 0 0 1)", "terminations": ["As, with Sb at 1.49 Å beneath it as cut", "Sn, with Se at 1.57 Å beneath it as cut"]}, "method": {"name": "r²SCAN+rVV10 on a slab", "program": "dft"}, "notes": ["The cut breaks no bond between nearest neighbours.", "The slab's two sides differ, so its energy and stress are their means, and any pair of numbers is in the order of the terminations.", "The slab is bare and stoichiometric. A learned potential (PET-OMat) chose its cut.", "The values leave out spin–orbit coupling.", "The remaining notes are on the crystal's structure and ground state.", "Without spin–orbit coupling, a narrow gap in r²SCAN+rVV10 of a compound of Sb, Te, Hg or Tl can be too wide as well as too narrow."], "caution": "Some of these results are doubtful; see the notes after them.", "structure": {"cell": {"a": 3.832, "c": 33.414}, "sites": [["Sn", "3a", 0, 0, 0], ["Sb", "3a", 0, 0, 0.4992], ["As", "3a", 0, 0, 0.1212], ["Se", "3a", 0, 0, 0.6198]], "relaxed_in": "r²SCAN+rVV10", "starting_structure": "a calculated one from the Alexandria database", "slab": {"atoms": 8, "thickness_A": 22.3, "surface_cell": {"a": 3.83, "b": 3.83, "gamma": 120.0}}}, "values": {"mean_surface_energy_J_per_m2": null, "ionisation_energy_eV": null, "electron_affinity_eV": null}, "ground_state": {"method": "r²SCAN+rVV10", "program": "dft", "energy_above_hull_meV_per_atom": 124, "magnetic_order": "none"}, "notes_on_the_results": {"notes": ["As cut, the slab has an electric field inside, from a polar cut or from charge that passes between its sides, and it wasn't relaxed. Another termination of this face needn't have one. Such a field tilts a slab's levels, and makes its energy depend on its thickness. So its figures are unreliable, and none is given as a value."], "on_the_method": {"known_error": "None applies, since it gives no value."}}, "run_times": {"this_property": ["The learned potential PET-OMat, first guess at the structure, which DFT may not use (4 atoms): 7 s on 4 vCPUs (AMD EPYC).", "The learned potential PET-OMat, screening and relaxations of candidate slabs (at most 128 atoms, 13 faces): 2.0 min on 16 vCPUs (AMD EPYC).", "r²SCAN+rVV10 single point, 3 runs: from 12 s (4 atoms, 108 k-points) to 26 s (8 atoms, 36 k-points, cell with vacuum) on 4 vCPUs (Intel Xeon), summing to 53 s.", "r²SCAN+rVV10 single point with band energies, 2 runs (4 atoms, bands at 1 k-point): 7 s (64 k-points) and 8 s (98 k-points) on 4 vCPUs (Intel Xeon).", "HSE06 single point with band energies (4 atoms, 98 k-points, bands at 4 k-points): 37 s on 16 vCPUs (Intel Xeon).", "Together these used 47 vCPU-minutes.", "These runs were for 2 cuts of its faces together."]}}